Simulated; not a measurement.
{"formula": "Sc2O3", "space_group": "Ia-3", "property": "relaxed structure and ground state", "method": {"name": "r²SCAN+D3", "program": "dft", "in_general": "The crystal is relaxed with density functional theory in a plane-wave PAW code, using r²SCAN+D3, with spin. That is r²SCAN, a meta-GGA functional, with the D3(BJ) correction for dispersion forces. DFT starts from a learned potential's guess (PET-MAD or PET-OMat) where that lies near the starting structure, and from the starting structure too where the guess goes far. A few collinear magnetic orders are tried wherever a moment survives, and the relaxation keeps the starting symmetry unless such an order lowers it. All this is at 0 K, for perfectly ordered crystals, without zero-point energy, spin–orbit coupling or a Hubbard U. D3 adds an attraction between pairs of atoms, whose strength goes by their elements and their numbers of neighbours. It is used with Becke–Johnson damping and without its three-body term. D4 has one, but its pair terms differ too, since they depend on charges and have other fitted numbers. In the binding between layers, chains or molecules, that difference outweighed the triples in about half of 38 crystals that we compared. For some elements the pairs' strength can change abruptly with the number of neighbours, which put steps of up to 75 meV per atom in the energies of their measured crystals as we scaled the cells. Such steps turned up with Cr, Mn, Fe, Co, Ni, Ge, Mo, Tc, Ru, Pd, In, Sn, W, Re, Tl and Pb, though seldom with some of them."}, "values": {"volume_Å3_per_atom": 11.79, "density_g_per_cm3": 3.88, "formation_energy_eV_per_atom": -3.901, "band_gap_eV": 4.45, "least_direct_gap_eV": 4.45, "magnetic_order": "none"}, "structure": {"cell": {"a": 9.807}, "sites": [["Sc", "8a", 0, 0, 0], ["Sc", "24d", 0.2859, 0, 0.25], ["O", "48e", 0.0954, 0.1417, 0.6311]], "relaxed_in": "r²SCAN+D3", "starting_structure": "a measured one from the Crystallography Open Database", "before_relaxation": {"space_group": "Ia-3", "cell": {"a": 9.835}, "sites": [["Sc", "8a", 0, 0, 0], ["Sc", "24d", 0.2849, 0, 0.25], ["O", "48e", 0.0954, 0.1412, 0.6313]]}}, "measured": ["Measured at an unlisted temperature: a = 9.835 Å (Crystal Growth & Design, 2010; COD 4501808). The relaxed volume is 0.8% smaller. In the measured cell, the relaxed fractional coordinates put every atom within 0.01 Å of its measured place."], "notes_on_the_results": {"notes": ["Relaxed Sc₂O₃: space group Ia-3, 40 atoms in the primitive cell, 11.79 Å³ per atom, 3.88 g/cm³", "Neighbours: Sc1 has 6 O at 2.11 Å [ScO₆ octahedron, angles 81 to 99°]. Sc2 has 6 O (2 at 2.08, 2 at 2.11 and 2 at 2.15 Å). O has 4 Sc (1 at 2.08, 2 at 2.11 and 1 at 2.15 Å). The shortest Sc–Sc distance is 3.23 Å.", "Formation energy: −3.901 eV per atom, from hcp Sc (space group P6_3/mmc, ferromagnetic in r²SCAN+D3, unlike the real metal; the moments lower it by about 40 meV per atom) and O₂ molecules.", "Magnetism: no moments survive from a start with parallel spins.", "Band gap (r²SCAN+D3): 4.45 eV, direct, at Γ."]}, "run_times": {"this_calculation": ["The learned potential PET-MAD, first guess at the structure, which DFT may not use (40 atoms): 12 s on 4 vCPUs (AMD EPYC).", "r²SCAN+D3 single point (40 atoms, 3×3×3 k-mesh, spin-polarised): 26 s on 4 vCPUs (AMD EPYC).", "r²SCAN+D3 single point (40 atoms, 5×5×5 k-mesh): 12 s on 16 vCPUs (Intel Xeon).", "r²SCAN+D3 relaxation (40 atoms, 3×3×3 k-mesh, 4 steps): 26 s on 16 vCPUs (Intel Xeon).", "r²SCAN+D3 single point with band energies (40 atoms, 3×3×3 k-mesh, bands at 25 k-points): 10 s on 16 vCPUs (AMD EPYC).", "r²SCAN+D3 single point with band energies (40 atoms, 3×3×3 k-mesh, bands at 2 k-points): 9 s on 4 vCPUs (AMD EPYC).", "s-dftd3, D3 dispersion energies at several volumes (40 atoms): 1 s on 4 vCPUs (AMD EPYC).", "Together these used 16 vCPU-minutes."]}}